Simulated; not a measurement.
{"formula": "Sr3LaZnRuO8", "space_group": "Amm2", "property": "electronic permittivity and Born charges", "method": {"name": "HSE06 perturbation theory, with the ions held, on the structure from r²SCAN, in its magnetic order and averaged over that order's domains", "program": "dft", "known_error": "In our tests of HSE06 on 15 magnetic insulators, beside four in which it gave no value or didn't finish, the electronic permittivity was typically 6% from the measured one, and no crystal's mean error was much over 10%, except in two compounds of Eu, whose values were 20 and 51% too high, but no tested crystal had a moment on a 4d or 5d metal."}, "notes": ["The indices and the reflectance, at normal incidence, hold well below the gap and above the vibrations, and the polarisability is by Clausius and Mossotti's relation. A single permittivity is a mean over directions, and the single index and the reflectance follow from the mean electronic permittivity. The principal indices are listed lowest first, and the birefringence is their spread.", "Tensors have x along a and y in the plane of a and b, and a Born tensor is that of the atom at its site's listed position, with a row for each direction of the field. An element's sites are numbered in the structure's order.", "The remaining notes are on the crystal's structure and ground state.", "r²SCAN can choose the wrong magnetic order, or give one to a crystal that really has none."], "caution": "Some of these results are doubtful; see the notes after them.", "structure": {"cell": {"a": 5.56, "b": 5.541, "c": 12.577}, "sites": [["Sr", "2a", 0, 0, 0], ["Sr", "2a", 0, 0, 0.2842], ["Sr", "2b", 0.5, 0, 0.4975], ["La", "2b", 0.5, 0, 0.7844], ["Zn", "2b", 0.5, 0, 0.1411], ["Ru", "2a", 0, 0, 0.6394], ["O", "2a", 0, 0, 0.4828], ["O", "2a", 0, 0, 0.8019], ["O", "2b", 0.5, 0, 0.3087], ["O", "2b", 0.5, 0, 0.9638], ["O", "8f", 0.2454, 0.2427, 0.643]], "relaxed_in": "r²SCAN", "starting_structure": "a calculated one from the Materials Project"}, "values": {"electronic_permittivity": 4.53, "refractive_index": 2.13, "principal_refractive_indices": [2.111, 2.126, 2.148], "birefringence": 0.037, "reflectance_below_the_gap": 0.13, "electronic_polarisability_Å3_per_formula_unit": 25.0, "electronic_permittivity_tensor": [[4.61, 0, 0], [0, 4.52, 0], [0, 0, 4.46]], "born_charges_e": [{"site": "Sr1", "mean": 2.56, "tensor": [[2.1, 0, 0], [0, 2.77, 0], [0, 0, 2.81]]}, {"site": "Sr2", "mean": 2.56, "tensor": [[2.15, 0, 0], [0, 2.75, 0], [0, 0, 2.78]]}, {"site": "Sr3", "mean": 2.42, "tensor": [[2.56, 0, 0], [0, 1.99, 0], [0, 0, 2.7]]}, {"site": "La", "mean": 3.99, "tensor": [[4.11, 0, 0], [0, 3.33, 0], [0, 0, 4.54]]}, {"site": "Zn", "mean": 2.99, "tensor": [[3.23, 0, 0], [0, 3.27, 0], [0, 0, 2.48]]}, {"site": "Ru", "mean": 5.56, "tensor": [[6.07, 0, 0], [0, 5.61, 0], [0, 0, 5.0]]}, {"site": "O1", "mean": -2.36, "tensor": [[-1.63, 0, 0], [0, -1.57, 0], [0, 0, -3.88]]}, {"site": "O2", "mean": -2.42, "tensor": [[-2.16, 0, 0], [0, -1.6, 0], [0, 0, -3.51]]}, {"site": "O3", "mean": -2.6, "tensor": [[-2.22, 0, 0], [0, -2.96, 0], [0, 0, -2.62]]}, {"site": "O4", "mean": -2.64, "tensor": [[-2.04, 0, 0], [0, -2.15, 0], [0, 0, -3.73]]}, {"site": "O5", "mean": -2.52, "tensor": [[-3.04, -1.07, -0.18], [-1.08, -2.86, 0.01], [-0.12, 0.08, -1.64]]}]}, "ground_state": {"method": "r²SCAN", "program": "dft", "energy_above_hull_meV_per_atom": 5, "magnetic_order": "antiferromagnetic"}, "notes_on_the_results": {"notes": ["Where the gap without exact exchange is narrow or closed, as it is here, HSE06's electronic permittivity can be far off.", "The structure's stability wasn't tested in HSE06. In r²SCAN a vibration at Γ is imaginary, at 96i cm⁻¹.", "The remaining notes are on the crystal's structure and ground state.", "Without a U, the gap in r²SCAN of a compound with moments on an open d shell can be several times too narrow.", "The ground state leaves out spin–orbit coupling, which is strong on Ru, and can change or remove the moments, and with them the order and any gap."]}, "run_times": {"this_property": ["HSE06 single point (28 atoms, 12 k-points, spin-polarised): 44 s on 16 vCPUs (AMD EPYC).", "HSE06 DFPT permittivity and Born charges with their ground state (28 atoms, 12 k-points, further k-points of its own for the field's response, spin-polarised): 8.4 min on 32 vCPUs (AMD EPYC).", "Together these used 4.7 vCPU-hours."]}}